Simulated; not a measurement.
{"formula": "Y5GaTe4", "space_group": "I4/m", "property": "plasma frequency and Fermi velocity", "method": {"name": "r²SCAN+rVV10", "program": "The DFT code and BoltzTraP2 26.3.1", "known_error": "In our tests on 28 metals, its plasma frequencies missed the measured ones by 13% in the median and were mostly too high, most of all in the magnets Fe and FeSn, at 1.7 and 2.6 times the measured."}, "notes": ["BoltzTraP2 interpolated the bands from 112 irreducible k-points. The sums over the Fermi surface are at 300 K, without spin–orbit coupling. The plasma frequency is Drude's, unscreened. All electrons are taken to have one mean free path λ, which isn't calculated. Correlations that make electrons heavier are left out."], "structure": {"cell": {"a": 9.676, "c": 6.088}, "sites": [["Y", "2a", 0, 0, 0], ["Y", "8h", 0.2228, 0.4042, 0], ["Ga", "2b", 0, 0, 0.5], ["Te", "8h", 0.0923, 0.695, 0]], "relaxed_in": "r²SCAN+rVV10", "starting_structure": "a calculated one from the Alexandria database"}, "values": {"plasma_frequency_eV": 3.52, "rms_fermi_velocity_1e5_m_per_s": 6.27, "resistivity_times_mean_free_path_1e-16_ohm_m2": 25.3, "lowest_plasma_frequency_eV": 3.33, "highest_plasma_frequency_eV": 3.86, "resistivity_times_mean_free_path_along_best_axis_1e-16_ohm_m2": 21.1, "resistivity_times_mean_free_path_along_worst_axis_1e-16_ohm_m2": 28.1}, "ground_state": {"method": "r²SCAN+rVV10", "program": "dft", "energy_above_hull_meV_per_atom": 7, "magnetic_order": "none"}, "notes_on_the_results": {"notes": ["The plasma frequency is 3.33 eV in the ab plane and 3.86 along c, with a root mean square of 3.52. On their own k-mesh, these sums have 0.34 states per eV and atom at the Fermi level.", "The resistivity times λ is 28.1 × 10⁻¹⁶ Ω m² in the ab plane and 21.1 along c, with a harmonic mean of 25.3."]}, "run_times": {"this_property": ["r²SCAN+rVV10 single point with band energies, 3 runs (10 atoms, 160 k-points): from 9 s (bands at 42 k-points) to 35 s (bands at 320 k-points) on 16 vCPUs (AMD EPYC), summing to 58 s.", "BoltzTraP2, band interpolation and Boltzmann transport, 2 runs (10 atoms, 5 bands): 3 s (112 irreducible k-points) and 4 s (42 irreducible k-points) on 4 vCPUs (Intel Xeon).", "Together these used 16 vCPU-minutes."]}}